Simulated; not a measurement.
{"formula": "Ba2CrNbS6", "space_group": "C2/m", "property": "electronic permittivity and Born charges", "method": {"name": "HSE06 perturbation theory, with the ions held, on the structure from r²SCAN, in its magnetic order", "program": "dft", "known_error": "In our tests of HSE06 on 15 magnetic insulators, beside four in which it gave no value or didn't finish, the electronic permittivity was typically 6% from the measured one, and no crystal's mean error was much over 10%, except in two compounds of Eu, whose values were 20 and 51% too high."}, "notes": ["The indices and the reflectance, at normal incidence, hold well below the gap and above the vibrations, and the polarisability is by Clausius and Mossotti's relation. A single permittivity is a mean over directions, and the single index and the reflectance follow from the mean electronic permittivity. The principal indices are listed lowest first, and the birefringence is their spread.", "Tensors have x along a and y in the plane of a and b, and a Born tensor is that of the atom at its site's listed position, with a row for each direction of the field. An element's sites are numbered in the structure's order.", "The structure's stability wasn't tested in HSE06.", "The remaining notes are on the crystal's structure and ground state.", "r²SCAN can choose the wrong magnetic order, or give one to a crystal that really has none."], "caution": "Some of these results are doubtful; see the notes after them.", "structure": {"cell": {"a": 11.84, "b": 6.819, "c": 12.382, "beta": 112.58}, "sites": [["Ba", "4i", 0.1276, 0, 0.3667], ["Ba", "4i", 0.2868, 0, 0.8772], ["Cr", "4i", 0.4266, 0, 0.2432], ["Nb", "2a", 0, 0, 0], ["Nb", "2d", 0, 0.5, 0.5], ["S", "4i", 0.222, 0, 0.1001], ["S", "4i", 0.3671, 0, 0.6106], ["S", "8j", 0.0147, 0.2516, 0.8652], ["S", "8j", 0.1226, 0.257, 0.6425]], "relaxed_in": "r²SCAN", "starting_structure": "a calculated one from the Alexandria database"}, "values": {"electronic_permittivity": 8.93, "refractive_index": 2.99, "principal_refractive_indices": [2.9, 2.901, 3.155], "birefringence": 0.255, "reflectance_below_the_gap": 0.248, "electronic_polarisability_Å3_per_formula_unit": 40.0, "electronic_permittivity_tensor": [[8.44, 0, -0.19], [0, 8.41, 0], [-0.19, 0, 9.93]], "born_charges_e": [{"site": "Ba1", "mean": 2.92, "tensor": [[2.95, 0, 0.3], [0, 2.85, 0], [0.16, 0, 2.94]]}, {"site": "Ba2", "mean": 3.06, "tensor": [[3.12, 0, -0.08], [0, 3.34, 0], [0.02, 0, 2.73]]}, {"site": "Cr", "mean": 2.86, "tensor": [[2.5, 0, -0.14], [0, 2.41, 0], [-0.36, 0, 3.67]]}, {"site": "Nb1", "mean": 10.63, "tensor": [[10.92, 0, -1.0], [0, 10.78, 0], [0.85, 0, 10.18]]}, {"site": "Nb2", "mean": 7.67, "tensor": [[5.31, 0, -0.47], [0, 5.33, 0], [-0.48, 0, 12.39]]}, {"site": "S1", "mean": -3.31, "tensor": [[-5.12, 0, -1.62], [0, -1.69, 0], [-2.07, 0, -3.13]]}, {"site": "S2", "mean": -2.67, "tensor": [[-3.19, 0, 0.35], [0, -1.57, 0], [0.25, 0, -3.25]]}, {"site": "S3", "mean": -3.42, "tensor": [[-2.45, -1.38, 1.19], [-1.21, -4.16, 1.91], [1.0, 1.84, -3.67]]}, {"site": "S4", "mean": -2.58, "tensor": [[-1.74, 0.49, -0.24], [0.42, -2.54, 0.83], [-0.09, 0.62, -3.45]]}]}, "ground_state": {"method": "r²SCAN", "program": "dft", "energy_above_hull_meV_per_atom": 24, "magnetic_order": "antiferromagnetic"}, "notes_on_the_results": {"notes": ["Where the gap without exact exchange is narrow or closed, as it is here, HSE06's electronic permittivity can be far off.", "The remaining notes are on the crystal's structure and ground state.", "The crystal's relaxation began in space group R-3m with 20 atoms in the primitive cell, and didn't keep that symmetry.", "Without a U, the gap in r²SCAN of a compound with moments on an open d shell can be several times too narrow."]}, "run_times": {"this_property": ["HSE06 single point (40 atoms, 12 k-points, spin-polarised): 95 s on 16 vCPUs (AMD EPYC).", "HSE06 DFPT permittivity and Born charges with their ground state (40 atoms, 12 k-points, further k-points of its own for the field's response, spin-polarised): 2.8 h on 32 vCPUs (Intel Xeon).", "Together these used 89 vCPU-hours."]}}